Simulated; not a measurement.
{"formula": "Na4CaCl6", "space_group": "Cmcm", "property": "refractive index and optical absorption", "method": {"name": "r²SCAN by independent particles, moved to HSE06's gap, without excitons, local fields, phonons or spin–orbit coupling", "program": "dft", "known_error": "In our tests on 54 crystals with direct gaps over 1.2 eV, it missed the refractive index measured below the gap by 3% on average, while Abbe numbers were about a quarter too high, and absorption near the edge was often only half the measured."}, "notes": ["The onsets rest on HSE06's gap, which is too narrow in such halides, and leave out excitons, which lower a real edge and so take back part of that error. In our tests on five, that gap lay from 1.5 eV under the measured edge of absorption to 0.3 above it.", "The remaining notes are on the crystal's structure and ground state.", "The gap of a halide in r²SCAN is typically 25 to 35% too narrow, by our tests."], "structure": {"cell": {"a": 3.869, "b": 13.062, "c": 19.964}, "sites": [["Na", "8f", 0, 0.094, 0.1274], ["Na", "8f", 0, 0.36, 0.0401], ["Ca", "4c", 0, 0.845, 0.25], ["Cl", "4a", 0, 0, 0], ["Cl", "4c", 0, 0.1961, 0.25], ["Cl", "8f", 0, 0.2718, 0.5874], ["Cl", "8f", 0, 0.4451, 0.167]], "relaxed_in": "r²SCAN", "starting_structure": "a calculated one from the Alexandria database"}, "values": {"refractive_index_at_long_wavelengths": 1.63, "electronic_permittivity": 2.65, "refractive_index_at_589_nm": 1.65, "refractive_index_at_589_nm_by_polarisation": {"along a": 1.66, "along b": 1.64, "along c": 1.64}, "birefringence_at_long_wavelengths": 0.016, "birefringence_at_589_nm": 0.017, "abbe_number": 47, "onset_of_direct_absorption_at_1_per_μm_eV": 6.43, "onset_above_band_gap_eV": 0.01, "onset_of_direct_absorption_at_10_per_μm_eV": 7.2, "direct_absorption_at_589_nm_per_μm": 0, "efficiency_of_an_ideal_solar_cell_0.5_μm_thick_by_direct_absorption_percent": 0.0}, "ground_state": {"method": "r²SCAN", "program": "dft", "energy_above_hull_meV_per_atom": 18, "magnetic_order": "none"}, "notes_on_the_results": {"notes": ["Every transition is moved up by 0.69 eV, which makes the least direct gap 6.41 eV, as in HSE06. That is also its band gap.", "The transition across r²SCAN's least direct gap, at Γ, is allowed: its Kane energy 2|p|²/m is 1.39 eV, as a mean over polarisations (0.00 along a, 0.00 along b and 4.2 along c). Another strong transition lies only 0.11 eV higher, and isn't counted.", "Some polarisation reaches 1 per μm at 6.41 eV, and at 6.56 eV all of them do, a spread of 0.15 eV. By axis, it is first reached at 6.44 eV along a, 6.56 eV along b and 6.41 eV along c."]}, "run_times": {"this_property": ["HSE06 single point with band energies (22 atoms, 15 k-points, bands at 6 k-points): 19 s on 16 vCPUs (AMD EPYC).", "r²SCAN single point with independent-particle optics (22 atoms, 40 k-points, 20-point k-mesh for the optics, 199 bands, k·p interpolation between the k-points): 9.6 min on 4 vCPUs (Intel Xeon).", "r²SCAN single point with independent-particle optics (22 atoms, 40 k-points, 1 k-point for the optics, 70 empty bands): 2.3 min on 4 vCPUs (Intel Xeon).", "Together these used 52 vCPU-minutes."]}}